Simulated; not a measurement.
{"formula": "Ni15O16", "space_group": "R-3m", "property": "magnetic ground state among collinear orders", "method": {"name": "r²SCAN+U (U = 2.4 eV on Ni)", "program": "dft", "known_error": "On oxides and halides with a U in our tests, it told rightly whether a magnet has a net moment or is an antiferromagnet in 158 of 184, missed measured ordered moments by 0.3 μB on average, and gave an order to 10 of 11 that really have none. Its competing phases and elements may have used any of our builds. Put on one zero, their energies agreed within 0.13 meV per atom in nine of ten, but about one magnetic run in fifty ended in another state."}, "notes": ["The moments are spins alone, and a site's is that within a sphere whose radius is about 0.4 of its atom's shortest bond.", "A label such as Ni1 counts that element's sites, in the structure's order.", "In our tests on oxides of divalent Mn or Ni, the gap in r²SCAN with a U was mostly too narrow, by up to 1.8 eV."], "caution": "Some of these results are doubtful; see the notes after them.", "values": {"magnetic_order": "ferrimagnetic", "kind_of_order_is_decided_in_this_method": true, "net_moment_μB_per_formula_unit": 0.0, "site_moments_μB": {"Ni1": 1.65, "Ni2": 1.65, "Ni3": -1.66, "Ni4": -1.78, "Ni5": -1.65, "Ni6": 1.6, "O1": -0.04, "O2": -0.1, "O3": -0.09}, "list_of_orders": [{"order": "the ground state's order (spins opposed in none of the Ni3–Ni5 pairs at 2.89 Å, all of the Ni2–Ni5 pairs at 2.93 Å, all of the Ni4–Ni6 pairs at 3.68 Å, all of the Ni2–Ni3 pairs at 4.12 Å and all of the Ni5–Ni6 pairs at 4.22 Å)", "energy_meV_per_magnetic_atom": -60}, {"order": "spins opposed in 2/3 of the Ni3–Ni5 pairs at 2.89 Å, 1/3 of the Ni2–Ni5 pairs at 2.93 Å, all of the Ni4–Ni6 pairs at 3.68 Å, all of the Ni2–Ni3 pairs at 4.12 Å and 1/3 of the Ni5–Ni6 pairs at 4.22 Å", "energy_meV_per_magnetic_atom": -55}, {"order": "spins opposed in 1/3 of the Ni3–Ni5 pairs at 2.89 Å, 2/3 of the Ni2–Ni5 pairs at 2.93 Å, 2/3 of the Ni4–Ni6 pairs at 3.68 Å, all of the Ni2–Ni3 pairs at 4.12 Å and all of the Ni5–Ni6 pairs at 4.22 Å", "energy_meV_per_magnetic_atom": -52}, {"order": "parallel spins", "energy_meV_per_magnetic_atom": 0}]}, "structure": {"cell": {"a": 5.866, "c": 29.668}, "sites": [["Ni", "3a", 0, 0, 0], ["Ni", "3b", 0, 0, 0.5], ["Ni", "6c", 0, 0, 0.2444], ["Ni", "6c", 0, 0, 0.3225], ["Ni", "9d", 0.5, 0, 0.5], ["Ni", "18h", 0.1666, 0.8334, 0.0827], ["O", "6c", 0, 0, 0.1241], ["O", "6c", 0, 0, 0.3824], ["O", "18h", 0.1677, 0.8323, 0.9566], ["O", "18h", 0.1668, 0.8332, 0.2071]], "relaxed_in": "r²SCAN+U (U = 2.4 eV on Ni)", "starting_structure": "a calculated one from the Materials Project"}, "ground_state": {"method": "r²SCAN+U", "program": "dft", "energy_above_hull_meV_per_atom": 89}, "notes_on_the_results": {"notes": ["By their coarse meshes of k-points, the list's energies can be several meV off.", "Another structure of this formula, one from the Materials Project in space group Im-3m, lies 59 meV per atom below the crystal.", "Spins are parallel out to 2.86 Å, and opposed in all of the Ni2–Ni5 pairs at 2.93 Å and in none of the Ni5–Ni5 pairs at 2.93 Å. The pairs that O bridges at over 140° are Ni–O–Ni at 4.10 to 4.29 Å (178 to 179°), all opposed.", "This is the lowest state found from 88 collinear starts. The list's distances and energies, per Ni, are from rougher runs with fewer k-points, on the structure relaxed from parallel spins. With the two compared states relaxed and with the full k-points, this state lies 94 meV per Ni below parallel spins. The list leaves out further states, from −49 up.", "The electrons with a U may settle in several states, and this is the lowest that a search found in this cell."]}}